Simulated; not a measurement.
{"formula": "C18H12Cl4", "space_group": "P2_1/c", "property": "electric field gradients and quadrupole couplings", "method": {"name": "r²SCAN+rVV10", "program": "dft", "known_error": "In our tests on 74 crystals, 83 quadrupole couplings of various elements lay typically 10% from the measured ones, and within 25% four times in five, though small ones can be far off."}, "notes": ["The gradients are for atoms at rest. Vzz is the tensor's principal value of largest size. A coupling is the size of eQVzz/h, for the isotope's tabulated quadrupole moment Q (Stone, IAEA, INDC(NDS)-0833, 2021). A site's number counts its element's sites in the structure's order.", "Our tests had no ²H. Where water or a CH₃, NH₃ or NH₄ group turns, a measured coupling is an average, and can be far smaller."], "caution": "Some of these results are doubtful; see the notes after them.", "structure": {"cell": {"a": 3.82, "b": 13.548, "c": 14.739, "beta": 90.68}, "sites": [["C", "4e", 0.0093, 0.0394, 0.4714], ["C", "4e", 0.1368, 0.6245, 0.1697], ["C", "4e", 0.1683, 0.5453, 0.114], ["C", "4e", 0.266, 0.7252, 0.3075], ["C", "4e", 0.2885, 0.6357, 0.2593], ["C", "4e", 0.393, 0.7363, 0.3954], ["C", "4e", 0.4107, 0.0666, 0.1077], ["C", "4e", 0.4451, 0.1564, 0.063], ["C", "4e", 0.4548, 0.5574, 0.3053], ["H", "4e", -0.0241, 0.6851, 0.1457], ["H", "4e", 0.1723, 0.102, 0.4909], ["H", "4e", 0.2809, 0.005, 0.0748], ["H", "4e", 0.3316, 0.0172, 0.6333], ["H", "4e", 0.3647, 0.6941, 0.9306], ["H", "4e", 0.4778, 0.0133, 0.7716], ["Cl", "4e", 0.0782, 0.671, 0.7574], ["Cl", "4e", 0.2838, 0.1691, 0.9534]], "relaxed_in": "r²SCAN+rVV10", "starting_structure": "a measured one from the Crystallography Open Database"}, "values": {"sites": {"C1": {"Vzz_1e21_V_per_m2": 2.84, "asymmetry": 0.36}, "C2": {"Vzz_1e21_V_per_m2": 2.65, "asymmetry": 0.45}, "C3": {"Vzz_1e21_V_per_m2": 2.93, "asymmetry": 0.34}, "C4": {"Vzz_1e21_V_per_m2": -3.35, "asymmetry": 0.87}, "C5": {"Vzz_1e21_V_per_m2": 2.21, "asymmetry": 0.27}, "C6": {"Vzz_1e21_V_per_m2": 1.94, "asymmetry": 0.13}, "C7": {"Vzz_1e21_V_per_m2": 2.48, "asymmetry": 0.29}, "C8": {"Vzz_1e21_V_per_m2": -3.41, "asymmetry": 0.69}, "C9": {"Vzz_1e21_V_per_m2": 2.83, "asymmetry": 0.14}, "H1": {"Vzz_1e21_V_per_m2": 2.84, "asymmetry": 0.09, "isotope": "2H", "quadrupole_coupling_size_MHz": 0.197, "highest_NQR_line_MHz": 0.152}, "H2": {"Vzz_1e21_V_per_m2": 2.82, "asymmetry": 0.07, "isotope": "2H", "quadrupole_coupling_size_MHz": 0.195, "highest_NQR_line_MHz": 0.149}, "H3": {"Vzz_1e21_V_per_m2": 2.87, "asymmetry": 0.07, "isotope": "2H", "quadrupole_coupling_size_MHz": 0.198, "highest_NQR_line_MHz": 0.152}, "H4": {"Vzz_1e21_V_per_m2": 2.82, "asymmetry": 0.07, "isotope": "2H", "quadrupole_coupling_size_MHz": 0.195, "highest_NQR_line_MHz": 0.15}, "H5": {"Vzz_1e21_V_per_m2": 2.87, "asymmetry": 0.07, "isotope": "2H", "quadrupole_coupling_size_MHz": 0.198, "highest_NQR_line_MHz": 0.152}, "H6": {"Vzz_1e21_V_per_m2": 2.86, "asymmetry": 0.07, "isotope": "2H", "quadrupole_coupling_size_MHz": 0.198, "highest_NQR_line_MHz": 0.152}, "Cl1": {"Vzz_1e21_V_per_m2": 34.8, "asymmetry": 0.12, "Vzz_axis": "towards a neighbouring C", "isotope": "35Cl", "quadrupole_coupling_size_MHz": 68.7, "highest_NQR_line_MHz": 34.4}, "Cl2": {"Vzz_1e21_V_per_m2": 34.9, "asymmetry": 0.11, "Vzz_axis": "towards a neighbouring C", "isotope": "35Cl", "quadrupole_coupling_size_MHz": 68.9, "highest_NQR_line_MHz": 34.5}}}, "ground_state": {"method": "r²SCAN+rVV10", "program": "dft", "energy_above_hull_meV_per_atom": 200, "magnetic_order": "none"}, "notes_on_the_results": {"notes": ["By Löwdin's projections, Cl1's p orbital along the axis of Vzz holds 1.28 electrons, and the two across it 1.93 each on average; Cl2's p orbital along the axis of Vzz holds 1.27 electrons, and the two across it 1.93 each on average. These counts move charge from anions to cations, so they compare only between sites with like neighbours, and to about 0.03 electron. In our tests such counts followed large changes of a gradient, but not always those of about 10%.", "Where the asymmetry is near 1, Vzz's sign and axis say little.", "The remaining notes are on the crystal's structure and ground state.", "Its volume ends 7% smaller than in the measured structure from which it began. The calculation leaves out thermal and zero-point expansion.", "In our tests on crystals of molecules, so narrow a gap in r²SCAN+rVV10 was typically 25 to 40% narrower than HSE06's, which may itself be too narrow."]}, "run_times": {"this_property": ["r²SCAN+rVV10 single point with electric field gradients (68 atoms, 56 k-points): 20 s on 16 vCPUs (AMD EPYC).", "r²SCAN+rVV10 single point (68 atoms, 56 k-points): 24 s on 16 vCPUs (AMD EPYC).", "Together these used 12 vCPU-minutes."]}}